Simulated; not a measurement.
{"reaction": "[RuF(OH)(H₂O)₄]²⁺ + HF ⇌ [RuF₂(H₂O)₄]²⁺ + H₂O", "what": "Exchange of hydroxide, oxide or water for HF, to give Ru(IV) with 2 × fluoride, at a net charge of +2", "ligand": {"name": "fluoride", "as_a_neutral_molecule": "HF", "SMILES_without_its_movable_protons,_and_with_its_donors_numbered": "[F-:1]"}, "about": "An equilibrium in water at 25 °C and infinite dilution, of the sort that decides what wet etches, cleans and polishes dissolve and keep in solution. A complex here has one central atom, and is given in its lowest form found, with whatever number of bound waters that has. Ions and ligands are crossed to fill series, so many of these species would really precipitate, polymerise or react further, or form too slowly to be seen, and none of that is considered.", "series": ["Exchange of hydroxide, oxide or water for HF, to give M(IV) with 2 × fluoride, at a net charge of +2", "Exchange of hydroxide, oxide or water for L, with a charge of 0, to give Ru(IV) with 2 × L, at a net charge of +2", "Exchange of hydroxide, oxide or water for HF, to give Ru(IV) with n × fluoride, at a net charge of +2", "Exchange of hydroxide, oxide or water for HF, to give Ru(IV) with 2 × fluoride, at a net charge of q"], "method": {"solvent": "There are two models of the water, both inside a continuum. The fuller one gives each solute 12 explicit outer waters, beyond any that are bound to its centre. The other has no outer waters. The continuum has no hydrogen bonds, and hydrates small or highly charged ions too weakly, so without outer waters a reaction that neutralises charge is often too favourable by many powers of ten.", "structures": "The learned potential OrbMol-v2, with a cheap continuum and corrections from DFT, searched the number of bound waters, the donors, the protons' places, the shape and the conformation. The lowest forms were then relaxed in B3LYP-D4 by PySCF, in C-PCM water with SMD's radii, with def2-SVP on H to F, def2-TZVP on heavier atoms (less the main groups' f functions), and diffuse functions on N, chalcogens and halogens. They were ranked by their free energy in ωB97M-V, the main method, less 8 kJ/mol for each bound water, which is our estimate of its gain from outer waters. The lowest was given outer waters, as were any close second and any likely form with one or two more bound waters, which may last only among outer ones. The lowest of those was then taken, by that method and the potential's vibrations, or by DFT's own where those were in doubt. It's used in every method. The model with no outer waters uses the form from which that cluster was begun, which needn't be its own lowest. Except under its clusters, a species is described below as it is with no outer waters.", "outer_waters": "The learned potential searched about 250 arrangements of the outer waters on that form, and B3LYP-D4 relaxed the whole of the likeliest cluster in which the solute keeps its protons and ligands. Its vibrations are from one-sided differences of DFT's forces, less the potential's estimate of their anharmonic error. A solute X has the chemical potential of X(H₂O)₁₂, less that of (H₂O)₁₂ at a twelfth of the liquid's concentration. One minimum so stands for the liquid's many arrangements. Bound waters may come off as it relaxes, which leaves more than 12 outer ones, and those further ones are subtracted at water's own chemical potential. The solute's conformation isn't searched again among the waters, so it may keep an inner hydrogen bond that they would really open. A free ligand, or an ion with only water's ligands, usually has the mean of two or three independent searches. Any CCSD(T) value with outer waters is ωB97M-V's, plus what CCSD(T) changes in the reaction without them, in which each proton is for this counted as H₃O⁺ less H₂O. There is none if a species has another form among the waters.", "free_energies": "All methods share the terms for nuclear motion: a rigid rotor with B3LYP-D4's unscaled harmonic vibrations, from differences of its forces, with Grimme's free-rotor entropy for modes under about 100 cm⁻¹. Small imaginary wavenumbers, which waters' nearly free turns often give, count as real. The terms include the spin's multiplicity and the symmetry number, which for a complex and its clusters is that of its donors on the nearest ideal polyhedron, halved if it's chiral and its ligand isn't. A linear complex has the whole molecule's, if that is larger. Other forms, conformers and orbital degeneracy aren't counted. Solutes are at 1 mol/L, and water is the pure liquid.", "energies": "Final energies are single points by PySCF, in the def2-TZVPD basis with density fitting, in SMD's continuum of water at 25 °C, with SMD18's radii for Br and I and at least 2 Å for each metal. Elements past Kr have def2's scalar-relativistic core potentials, and there is no other relativity, no spin–orbit coupling and no counterpoise correction. The second continuum is C-PCM, with 1.2 times the van der Waals radii (1.32 Å for H, and at least 2.4 Å for metals) and no surface tensions. The values in a vacuum are on the same structures. There most ions with two or more negative charges don't bind their last electrons, which only the basis holds in. Open shells are unrestricted. Several fillings of the centre's open shell were tried where its levels lie close.", "water": "With outer waters, a water molecule's chemical potential is the step from (H₂O)₁₂ to (H₂O)₁₃, by the means of about 16 searches of each. Without them, it's that of one molecule in the continuum, at 55.34 mol/L.", "properties": "Charges, spins and Wiberg's bond orders are of ωB97M-V's orbitals in SMD, in intrinsic atomic orbitals that are built on the free atoms' Hartree–Fock orbitals. The frontier levels are that calculation's too, where the lowest empty one is often a diffuse state, and the dipole is about the centre of mass.", "tests": "Of 464 species that were searched again with twice the starts, 13 came out over 14 kJ/mol lower with outer waters, which is 2.5 powers of ten in a constant, and 13 as much higher. The largest fall was 25 kJ/mol. Of 925 searches of outer waters on ions that had several, 1 ended over 25 kJ/mol above their middle one, or the lower of two. Such a stray is left out, but wouldn't be noticed in a complex with a ligand, which nearly always has only one. In 189 reactions with no outer waters, ωB97M-V/def2-QZVPPD was 2.9 kJ/mol from the main method on average (4.2% of their free energies' mean size). In 189 reactions with no outer waters, ωB97M-V by Psi4 was 0.9 kJ/mol from the main method on average (1.3% of their free energies' mean size).", "runs": "The runs below include those on rival forms, whose warnings needn't apply to the forms that are used."}, "doubts": ["Some of these results are doubtful; see the notes after them."], "results": [{"model": "with 12 outer waters", "equation": "[RuF(OH)(H₂O)₄]²⁺ + HF ⇌ [RuF₂(H₂O)₄]²⁺ + H₂O", "known_error": "We found too few measured constants of this sort to check it. As a rough guide, this is the check of our binding constants. Against 553 binding constants that were measured, or follow from measured constants, ωB97M-V's values with 12 outer waters were 2.5 powers of ten off on average (50% of their mean size), with a mean error of +1.8.", "scatter": "Independent searches of one solute's outer waters scatter by about 6 kJ/mol, which here is a standard deviation of about 1.5 in the value.", "log₁₀ K of exchange": {"ωB97M-V": -1.3, "PBE0-D3(BJ)": -1.3, "r²SCAN-D4": -1.4}, "agreement": "The 3 methods agree in sign, and span 0.1, or 8% of ωB97M-V's value. They share the structures and the model of the water, whose errors aren't in that spread."}, {"model": "with no outer waters", "equation": "[RuF(OH)(H₂O)₄]²⁺ + HF ⇌ [RuF₂(H₂O)₄]²⁺ + H₂O", "known_error": "We found too few measured constants of this sort to check it. As a rough guide, this is the check of our binding constants. Against 553 binding constants that were measured, or follow from measured constants, ωB97M-V's values with no outer waters were 9.3 powers of ten off on average (185% of their mean size), with a mean error of +9.3.", "log₁₀ K of exchange": {"ωB97M-V": 0.6, "PBE0-D3(BJ)": 0.1, "r²SCAN-D4": 1.0, "LC-ωPBE-D3(BJ)": 1.3}, "agreement": "The 4 methods agree in sign, and span 1.2. They share the structures and the model of the water, whose errors aren't in that spread.", "in_another_continuum": {"ωB97M-V in C-PCM": -0.9}}], "free_energy's_parts_kJ_per_mol": {"ωB97M-V energy in a vacuum": -18.3, "ωB97M-V SMD solvation": 2.6, "B3LYP-D4 nuclear motion, with spin and symmetry": 12.3, "total with no outer waters": -3.3, "ωB97M-V change to the model with outer waters": 10.5, "total with 12 outer waters": 7.2}, "species": [{"species": "[RuF(OH)(H₂O)₄]²⁺", "spin": "triplet", "spins_tried": ["triplet", "singlet"], "ωB97M-V_⟨S²⟩": 2.008, "coordination_number": 6, "shape": "octahedral", "opposite_each_other": ["F and OH", "H₂O and H₂O", "H₂O and H₂O"], "bonds_to_the_centre": [{"donor": "F", "B3LYP-D4_lengths_Å": [1.903], "ωB97M-V_bond_orders": [0.57]}, {"donor": "OH", "B3LYP-D4_lengths_Å": [1.858], "ωB97M-V_bond_orders": [0.94]}, {"donor": "H₂O", "B3LYP-D4_lengths_Å": [2.034, 2.034, 2.052, 2.053], "ωB97M-V_bond_orders": [0.4, 0.4, 0.38, 0.38]}], "ωB97M-V_charges_e": {"Ru": 1.76, "F": -0.58, "H₂O, on average": 0.28, "OH": -0.29}, "ωB97M-V_spin_on_the_centre": 1.56, "most_positive_proton": {"on": "O", "ωB97M-V_charge_e": 0.463, "B3LYP-D4_bond_length_Å": 0.976}, "ωB97M-V_levels_eV": {"highest filled": -11.179, "lowest empty": -2.387}, "ωB97M-V_dipole_D": 10.32, "ωB97M-V_SMD_solvation_energy_kJ_per_mol": -1095.6, "B3LYP-D4_zero_point_energy_kJ_per_mol": 319.7, "symmetry_number": 4, "searched": {"relaxations by the learned potential": 264, "constitutions ranked by DFT": 19, "forms that DFT began to relax": 12}, "other_forms": [{"form": "[RuF(OH)(H₂O)₄]²⁺", "spin": "singlet", "shape": "octahedral", "donors": {"F": 1, "H₂O": 4, "OH": 1}, "free_energy_above_it_with_no_outer_waters_kJ_per_mol": {"ωB97M-V": 29.7, "PBE0-D3(BJ)": 42.9, "r²SCAN-D4": 46.1, "LC-ωPBE-D3(BJ)": 44.4}}], "its_clusters_with_outer_waters": [{"hydrogen_bonds_given_to_the_outer_waters": 9, "hydrogen_bonds_taken_from_them": 1, "ωB97M-V_charge_on_them_e": 0.75, "B3LYP-D4_bonds_to_the_centre_Å": {"F": [1.919], "OH": [1.862], "H₂O": [2.03, 2.044, 2.046, 2.056]}, "ωB97M-V_chemical_potential_less_that_with_no_outer_waters_kJ_per_mol": -95.7}]}, {"species": "HF", "spin": "singlet", "most_positive_proton": {"on": "F", "ωB97M-V_charge_e": 0.511, "B3LYP-D4_bond_length_Å": 0.936}, "ωB97M-V_most_negative_donor's_charge_e": -0.51, "ωB97M-V_levels_eV": {"highest filled": -14.327, "lowest empty": 2.126}, "ωB97M-V_dipole_D": 2.17, "ωB97M-V_SMD_solvation_energy_kJ_per_mol": -17.9, "B3LYP-D4_zero_point_energy_kJ_per_mol": 23.4, "symmetry_number": 1, "searched": {"relaxations by the learned potential": 88, "constitutions ranked by DFT": 1, "forms that DFT began to relax": 1}, "its_clusters_with_outer_waters": [{"hydrogen_bonds_given_to_the_outer_waters": 1, "hydrogen_bonds_taken_from_them": 2, "ωB97M-V_charge_on_them_e": 0.17, "ωB97M-V_chemical_potential_less_that_with_no_outer_waters_kJ_per_mol": -12.1}, {"hydrogen_bonds_given_to_the_outer_waters": 1, "hydrogen_bonds_taken_from_them": 1, "ωB97M-V_charge_on_them_e": 0.16, "ωB97M-V_chemical_potential_less_that_with_no_outer_waters_kJ_per_mol": -9.1}, {"hydrogen_bonds_given_to_the_outer_waters": 1, "hydrogen_bonds_taken_from_them": 2, "ωB97M-V_charge_on_them_e": 0.17, "ωB97M-V_chemical_potential_less_that_with_no_outer_waters_kJ_per_mol": -8.6}]}, {"species": "[RuF₂(H₂O)₄]²⁺", "spin": "triplet", "spins_tried": ["triplet", "singlet"], "ωB97M-V_⟨S²⟩": 2.007, "coordination_number": 6, "shape": "octahedral", "opposite_each_other": ["F and F", "H₂O and H₂O", "H₂O and H₂O"], "bonds_to_the_centre": [{"donor": "F", "B3LYP-D4_lengths_Å": [1.86, 1.86], "ωB97M-V_bond_orders": [0.68, 0.68]}, {"donor": "H₂O", "B3LYP-D4_lengths_Å": [2.027, 2.027, 2.027, 2.027], "ωB97M-V_bond_orders": [0.41, 0.41, 0.41, 0.41]}], "ωB97M-V_charges_e": {"Ru": 1.85, "F, on average": -0.51, "H₂O, on average": 0.29}, "ωB97M-V_spin_on_the_centre": 1.64, "most_positive_proton": {"on": "O", "ωB97M-V_charge_e": 0.467, "B3LYP-D4_bond_length_Å": 0.977}, "ωB97M-V_levels_eV": {"highest filled": -12.179, "lowest empty": -2.703}, "ωB97M-V_dipole_D": 0.0, "ωB97M-V_SMD_solvation_energy_kJ_per_mol": -1080.1, "B3LYP-D4_zero_point_energy_kJ_per_mol": 290.3, "symmetry_number": 8, "searched": {"relaxations by the learned potential": 264, "constitutions ranked by DFT": 12, "forms that DFT began to relax": 14}, "other_forms": [{"form": "[RuF₂(H₂O)₄]²⁺", "spin": "triplet", "shape": "octahedral", "donors": {"F": 2, "H₂O": 4}, "free_energy_above_it_with_no_outer_waters_kJ_per_mol": {"ωB97M-V": -0.9, "PBE0-D3(BJ)": -0.9, "r²SCAN-D4": -0.8, "LC-ωPBE-D3(BJ)": -0.9}}, {"form": "[RuF₂(H₂O)₄]²⁺", "spin": "singlet", "shape": "octahedral", "donors": {"F": 2, "H₂O": 4}, "free_energy_above_it_with_no_outer_waters_kJ_per_mol": {"ωB97M-V": 91.9, "PBE0-D3(BJ)": 104.4, "r²SCAN-D4": 106.3, "LC-ωPBE-D3(BJ)": 106.1}}], "B3LYP-D4_harmonic_wavenumbers_cm⁻¹": "171 182 191 205 208 212 221 232 266 279 302 319 330 444 448 458 465 568 585 595 603 615 628 861 922 990 1016 1610 1620 1682 1691 3658 3661 3663 3671 3735 3736 3741 3741", "B3LYP-D4_atoms_Å": "Ru 0.000 0.000 0.000; F -0.135 0.347 1.822; F 0.135 -0.347 -1.822; O 0.750 -1.832 0.434; O -0.752 1.831 -0.434; O 1.868 0.786 0.016; O -1.867 -0.787 -0.016; H -1.695 1.990 -0.232; H 2.004 1.607 -0.497; H -2.607 -0.182 0.189; H -2.003 -1.606 0.501; H 2.607 0.181 -0.193; H -0.246 2.605 -0.117; H 1.694 -1.992 0.239; H 0.244 -2.605 0.113", "its_clusters_with_outer_waters": [{"hydrogen_bonds_given_to_the_outer_waters": 8, "hydrogen_bonds_taken_from_them": 1, "ωB97M-V_charge_on_them_e": 0.73, "B3LYP-D4_bonds_to_the_centre_Å": {"F": [1.866, 1.888], "H₂O": [2.022, 2.023, 2.027, 2.031]}, "ωB97M-V_chemical_potential_less_that_with_no_outer_waters_kJ_per_mol": -104.1}], "the_first_cluster's_B3LYP-D4_atoms_Å": "Ru 0.000 0.000 0.000; F 0.282 -0.004 1.866; F -0.293 -0.001 -1.843; O 0.125 -2.023 0.012; O -0.100 2.020 0.056; O 2.003 0.122 -0.253; O -1.992 -0.138 0.368; H -0.890 2.341 0.584; H 2.374 0.968 0.134; H -2.342 0.710 0.792; H -2.194 -0.924 0.949; H 2.456 -0.694 0.147; H 0.761 2.423 0.396; H 1.055 -2.317 0.277; H -0.546 -2.413 0.649; O 4.616 -3.766 -0.161; H 4.469 -4.714 -0.013; H 5.468 -3.582 0.266; O 1.853 1.530 3.464; H 1.401 0.918 2.850; H 2.605 1.006 3.824; O 2.346 -2.278 3.410; H 1.401 -2.155 3.653; H 2.831 -1.538 3.834; O 3.849 4.611 0.114; H 3.535 5.458 0.469; H 4.777 4.559 0.394; O -2.387 2.242 1.339; H -2.415 2.257 2.341; H -3.110 2.808 1.026; O -0.350 0.681 4.969; H 0.476 1.074 4.600; H -0.267 0.748 5.932; O 3.821 -0.129 4.493; H 3.929 -0.104 5.457; H 4.721 -0.060 4.136; O 2.610 -2.171 0.755; H 3.335 -2.771 0.448; H 2.569 -2.218 1.753; O -0.391 -1.947 4.071; H -0.423 -1.018 4.410; H -0.634 -2.504 4.827; O -2.462 2.147 3.991; H -2.423 3.017 4.417; H -1.699 1.640 4.364; O 2.329 2.500 0.866; H 2.903 3.274 0.634; H 2.354 2.378 1.840; O -1.784 -2.402 1.778; H -2.398 -3.146 1.872; H -1.354 -2.263 2.664"}], "notes_on_the_results": {"doubts": ["[RuF₂(H₂O)₄]²⁺: In a cluster with outer waters: It has an imaginary wavenumber of 119i cm⁻¹, which was counted as real, so it may not be a minimum."]}, "run_times": ["a search by a learned potential (OrbMol-v2, with a cheap continuum), with single points and forces by B3LYP-D4 in C-PCM water in PySCF, 4 runs (15 to 19 atoms): 121 to 390 s each on 8 vCPUs (AMD EPYC, Intel Xeon).", "relaxation of the likeliest forms by B3LYP-D4 in C-PCM water, in PySCF, 5 runs (15 to 19 atoms): 106 to 517 s each on 8 vCPUs (AMD EPYC, Intel Xeon).", "a search by a learned potential (OrbMol-v2, with a cheap continuum), with single points by B3LYP-D4 in C-PCM water in PySCF, 2 runs (2 to 3 atoms): 18 to 21 s each on 8 vCPUs (AMD EPYC).", "relaxation of the likeliest forms by B3LYP-D4 in C-PCM water, in PySCF, 2 runs (2 to 3 atoms): 16 to 17 s each on 4 vCPUs (AMD EPYC).", "vibrations by B3LYP-D4 in C-PCM water, in PySCF, 2 runs (2 to 3 atoms): 5 s each on 4 vCPUs (AMD EPYC).", "def2-TZVPD single points in PySCF, in four functionals in SMD water, and in ωB97M-V also in C-PCM and a vacuum, 13 runs (2 to 19 atoms): 9 to 641 s each on 4 vCPUs (AMD EPYC, Intel Xeon).", "vibrations by B3LYP-D4 in C-PCM water, in PySCF, 5 runs (15 to 16 atoms): 142 to 300 s each on 16 vCPUs (AMD EPYC).", "a search of outer waters by a learned potential (OrbMol-v2, with a cheap continuum), 6 runs (38 to 52 atoms): 374 to 1,061 s each on 32 vCPUs (AMD EPYC, Intel Xeon).", "relaxation with outer waters by B3LYP-D4 in C-PCM water, in PySCF, 6 runs (38 to 52 atoms): 313 to 1,064 s each on 16 vCPUs (AMD EPYC, Intel Xeon).", "vibrations with outer waters by B3LYP-D4 in C-PCM water, in PySCF, 9 runs (38 to 52 atoms): 856 to 2,060 s each on 32 vCPUs (AMD EPYC, Intel Xeon).", "def2-TZVPD single points in PySCF, in three functionals in SMD water, 3 runs (51 to 52 atoms): 1,435 to 2,053 s each on 16 vCPUs (AMD EPYC).", "def2-TZVPD single points in PySCF, in three functionals in SMD water, 3 runs (38 atoms): 551 to 857 s each on 8 vCPUs (AMD EPYC, Intel Xeon)."]}